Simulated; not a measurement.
{"formula": "C12H16Cd5Cl2N28O2", "space_group": "P-1", "property": "effective masses", "method": {"name": "r²SCAN+rVV10 without spin–orbit coupling or phonons, as the bare bands' conductivity masses, averaged over each edge's carriers at 300 K", "program": "The DFT code and BoltzTraP2 26.3.1", "known_error": "We have no test on bands as narrow as its holes', whose masses depend strongly on the functional, and whose real carriers often hop as small polarons, while in our tests the electrons' masses of 12 semiconductors were 8% off HSE06's."}, "notes": ["A carrier's mass is the harmonic mean over directions.", "The distance to the next band is the least at one k-point, among the states within 0.1 eV of the edge.", "A density-of-states mass gives the effective density of states at 300 K, and can lie under the conductivity mass where a band isn't parabolic.", "Values are capped at 50 mₑ. A heavier mass is only rough, and the interpolation's noise can make it far too light.", "Coordinates of k are in the reciprocal axes of the conventional cell.", "The remaining notes are on the crystal's structure and ground state.", "r²SCAN makes azides too stable beside N₂. So an azide can seem stable though the real one would release energy by giving off N₂.", "The gap in r²SCAN+rVV10 is typically 20 to 30% too narrow, by our tests."], "structure": {"cell": {"a": 7.902, "b": 8.332, "c": 13.236, "alpha": 93.73, "beta": 107.55, "gamma": 108.66}, "sites": [["Cd", "1a", 0, 0, 0], ["Cd", "2i", 0.0419, 0.4908, 0.6414], ["Cd", "2i", 0.5019, 0.3061, 0.1025], ["C", "2i", 0.0533, 0.1813, 0.7796], ["C", "2i", 0.1097, 0.9475, 0.3079], ["C", "2i", 0.275, 0.4693, 0.2423], ["C", "2i", 0.2895, 0.9046, 0.3347], ["C", "2i", 0.4238, 0.7013, 0.4092], ["C", "2i", 0.4441, 0.6181, 0.3099], ["O", "2i", 0.265, 0.7578, 0.3864], ["N", "2i", 0.01, 0.7132, 0.8315], ["N", "2i", 0.0975, 0.4264, 0.2442], ["N", "2i", 0.0982, 0.248, 0.122], ["N", "2i", 0.1182, 0.1633, 0.8822], ["N", "2i", 0.1583, 0.3344, 0.7669], ["N", "2i", 0.2663, 0.3072, 0.932], ["N", "2i", 0.2776, 0.3584, 0.1661], ["N", "2i", 0.2898, 0.4093, 0.8633], ["N", "2i", 0.2999, 0.9924, 0.7151], ["N", "2i", 0.3131, 0.005, 0.0751], ["N", "2i", 0.3106, 0.8596, 0.7233], ["N", "2i", 0.3225, 0.7196, 0.7308], ["N", "2i", 0.3475, 0.882, 0.0516], ["N", "2i", 0.3777, 0.7586, 0.0317], ["H", "2i", 0.0699, 0.9575, 0.3797], ["H", "2i", 0.1386, 0.0729, 0.2831], ["H", "2i", 0.3211, 0.8799, 0.2614], ["H", "2i", 0.4107, 1.0137, 0.3892], ["H", "2i", 0.4012, 0.6103, 0.4638], ["H", "2i", 0.4346, 0.424, 0.6624], ["H", "2i", 0.4829, 0.7133, 0.2599], ["H", "2i", 0.4448, 0.189, 0.549], ["Cl", "2i", 0.1018, 0.3329, 0.492]], "relaxed_in": "r²SCAN+rVV10", "starting_structure": "a measured one from the Crystallography Open Database"}, "values": {"electron_mass_mₑ": 2.7, "electron_masses_by_direction_mₑ": {"at 11° from b": 1.4, "at 23° from the normal to the bc plane": 2.5, "normal to the ab plane": "over 50"}, "electron_density_of_states_mass_mₑ": 3.3, "effective_density_of_conduction_states_at_300_K_per_cm3": 1.5e+20, "conduction_bottom_at": "zone-boundary point k = (0.5, 0, 0)", "distance_to_the_next_conduction_band_eV": 0.3, "hole_mass_mₑ": "over 50", "hole_masses_by_direction_mₑ": {"at 7° from a": "over 50", "at 5° from the normal to the ac plane": "over 50", "at 12° from the normal to the ab plane": "over 50"}, "hole_density_of_states_mass_mₑ": 23, "effective_density_of_valence_states_at_300_K_per_cm3": 2.8e+21, "valence_top_at": "near k = (0.2, 0.27, −0.46)", "distance_to_the_next_valence_band_eV": 0.0}, "ground_state": {"method": "r²SCAN+rVV10", "program": "dft", "energy_above_hull_meV_per_atom": 289, "magnetic_order": "none"}, "notes_on_the_results": {"notes": ["Electrons, whose edge lies at the zone-boundary point k = (0.5, 0, 0): 1.42 mₑ at 11° from b, 2.54 at 23° from the normal to the bc plane and 5500 normal to the ab plane, with a harmonic mean of 2.73. Their density-of-states mass, with all bands and valleys, is 3.34 mₑ. At the edge's own wavevector, the next band lies 0.41 eV higher. Among the states within 0.1 eV of the edge, that vertical distance falls to about 0.30 eV.", "Holes, whose edge lies at a point near k = (0.2, 0.27, −0.46): 92 mₑ at 7° from a, 180 at 5° from the normal to the ac plane and 450 at 12° from the normal to the ab plane, with a harmonic mean of 160. Their density-of-states mass, with all bands and valleys, is 23.1 mₑ. At the edge's own wavevector, the next band lies 0.02 eV lower. Among the states within 0.1 eV of the edge, that vertical distance falls to zero."]}, "run_times": {"this_property": ["r²SCAN+rVV10 single point with band energies, 6 runs (65 atoms, 18 k-points): from 17 s (bands at 1 k-point) to 2.1 min (bands at 320 k-points) on 16 vCPUs (AMD EPYC), summing to 6.0 min.", "BoltzTraP2, band interpolation and Boltzmann transport (65 atoms, 8 bands, 319 irreducible k-points): 5 s on 4 vCPUs (AMD EPYC).", "Together these used 97 vCPU-minutes."]}}